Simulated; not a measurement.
{"series": "Crystals in Pnma with 4 Hf, 4 P and 4 X in the primitive cell: Hall coefficients", "what_changes": "the element X, and at times its site or the structure's type", "about": "These values are gathered from the members' own records, and the series may have further members that aren't given here. A pair of members is compared in the methods that have both. The methods disagree on it if two put it in opposite orders, each by more than any stated margin, and it's otherwise too close to tell if one is within that margin. Signs are counted likewise. A percentage is null where the mean size is within the margin. Agreement between methods doesn't show that they're right.", "quantities": [{"quantity": "the mean weak-field Hall coefficient at 295 K, for equal mean free paths, in 1e-10 m³/C", "methods_and_checks": ["Plane-wave PAW DFT, on perfect crystals at zero pressure, some of which may really be disordered, or stable only at another pressure or temperature. The main method is r²SCAN. Every method takes the main one's 0 K lattice. The transport is semiclassical, and the scattering isn't calculated: all states are assumed to have equal paths. The mean is a third of the Hall tensor's trace, and is negative for electrons. Our Hall coefficients missed their lab check, which was fixed beforehand for equal paths. In 15 nonmagnetic compounds at room temperature, two of them silicides and none an aluminide, the main method's differed from the measured ones by a median 59%, with one sign wrong, and 5 of 14 elements' signs were wrong too. For equal times the compounds' differed by 57%, with no sign wrong. With the phonons' own scattering they differed by 39%, with no sign wrong, in the 14 that gave a value. Most of the measurements are of films or were read off figures, and three doubtful ones were left out. Other studies of three of our worst misses, which we looked for only afterwards, differ from those used by up to tenfold and lie nearer to ours, so these figures may overstate our errors up to twofold."], "members": [{"member": "HfVP (Pnma)", "note": "For a field along at least one axis, the Hall coefficient's sign depends on the scattering. In r²SCAN its bands' parts of the mean Hall coefficient for equal paths nearly cancel, so unequal scattering could change even its sign.", "r²SCAN": -0.877, "PBEsol": -1.09, "LAK": -0.612, "HSE06": -0.157, "r²SCAN with spin–orbit coupling": -0.369}, {"member": "HfCoP (Pnma)", "note": "In r²SCAN, LAK, HSE06 and r²SCAN with spin–orbit coupling its Fermi surface is small, so a slight shift of its bands or slight doping could change these values greatly. In r²SCAN its bands' parts of the mean Hall coefficient for equal paths nearly cancel, so unequal scattering could change even its sign.", "r²SCAN": -13.6, "PBEsol": -9.0, "LAK": -13.2, "HSE06": -37.6, "r²SCAN with spin–orbit coupling": -19.3}, {"member": "HfNiP (Pnma)", "note": "In HSE06 the program warned of a possible lower state, with a gap or unpaired spins, though true metals can get that warning too. None was searched for. For a field along at least one axis, the Hall coefficient's sign depends on the scattering. In r²SCAN its bands' parts of the mean Hall coefficient for equal paths nearly cancel, so unequal scattering could change even its sign.", "r²SCAN": 1.78, "PBEsol": 1.23, "LAK": 2.1, "HSE06": 3.02, "r²SCAN with spin–orbit coupling": 1.85}], "agreement": {"margin": 0.05, "all methods": {"on_each_member's_sign": {"agree": 3, "disagree": 0}, "on_each_pair's_order": {"agree": 3, "disagree": 0}}, "PBEsol against r²SCAN": {"on_each_member's_sign": {"agree": 3, "disagree": 0}, "on_each_pair's_order": {"agree": 3, "disagree": 0}, "mean_difference": 1.28, "mean_absolute_difference_as_percent_of_the_mean_size": 33.0, "mean_absolute_difference_in_changes_between_members_as_percent_of_their_mean_size": 33.5}, "LAK against r²SCAN": {"on_each_member's_sign": {"agree": 3, "disagree": 0}, "on_each_pair's_order": {"agree": 3, "disagree": 0}, "mean_difference": 0.328, "mean_absolute_difference_as_percent_of_the_mean_size": 6.1, "mean_absolute_difference_in_changes_between_members_as_percent_of_their_mean_size": 0.9}, "HSE06 against r²SCAN": {"on_each_member's_sign": {"agree": 3, "disagree": 0}, "on_each_pair's_order": {"agree": 3, "disagree": 0}, "mean_difference": -7.35, "mean_absolute_difference_as_percent_of_the_mean_size": 159.7, "mean_absolute_difference_in_changes_between_members_as_percent_of_their_mean_size": 164.1}, "r²SCAN with spin–orbit coupling against r²SCAN": {"on_each_member's_sign": {"agree": 3, "disagree": 0}, "on_each_pair's_order": {"agree": 3, "disagree": 0}, "mean_difference": -1.71, "mean_absolute_difference_as_percent_of_the_mean_size": 38.6, "mean_absolute_difference_in_changes_between_members_as_percent_of_their_mean_size": 40.4}}}, {"quantity": "the mean weak-field Hall coefficient at 295 K, for equal relaxation times, in 1e-10 m³/C", "methods_and_checks": ["Plane-wave PAW DFT, on perfect crystals at zero pressure, some of which may really be disordered, or stable only at another pressure or temperature. The main method is r²SCAN. Every method takes the main one's 0 K lattice. The transport is semiclassical, and the scattering isn't calculated: all states are assumed to have equal times. The mean is a third of the Hall tensor's trace, and is negative for electrons. Our Hall coefficients missed their lab check, which was fixed beforehand for equal paths. In 15 nonmagnetic compounds at room temperature, two of them silicides and none an aluminide, the main method's differed from the measured ones by a median 59%, with one sign wrong, and 5 of 14 elements' signs were wrong too. For equal times the compounds' differed by 57%, with no sign wrong. With the phonons' own scattering they differed by 39%, with no sign wrong, in the 14 that gave a value. Most of the measurements are of films or were read off figures, and three doubtful ones were left out. Other studies of three of our worst misses, which we looked for only afterwards, differ from those used by up to tenfold and lie nearer to ours, so these figures may overstate our errors up to twofold."], "members": [{"member": "HfVP (Pnma)", "note": "For a field along at least one axis, the Hall coefficient's sign depends on the scattering. In r²SCAN its bands' parts of the mean Hall coefficient for equal paths nearly cancel, so unequal scattering could change even its sign.", "r²SCAN": -2.62, "PBEsol": -2.63, "LAK": -2.97, "HSE06": -3.99, "r²SCAN with spin–orbit coupling": -2.39}, {"member": "HfCoP (Pnma)", "note": "In r²SCAN, LAK, HSE06 and r²SCAN with spin–orbit coupling its Fermi surface is small, so a slight shift of its bands or slight doping could change these values greatly. In r²SCAN its bands' parts of the mean Hall coefficient for equal paths nearly cancel, so unequal scattering could change even its sign.", "r²SCAN": -33.7, "PBEsol": -28.0, "LAK": -41.1, "HSE06": -43.4, "r²SCAN with spin–orbit coupling": -21.3}, {"member": "HfNiP (Pnma)", "note": "In HSE06 the program warned of a possible lower state, with a gap or unpaired spins, though true metals can get that warning too. None was searched for. For a field along at least one axis, the Hall coefficient's sign depends on the scattering. In r²SCAN its bands' parts of the mean Hall coefficient for equal paths nearly cancel, so unequal scattering could change even its sign.", "r²SCAN": 2.61, "PBEsol": 1.76, "LAK": 2.92, "HSE06": 4.57, "r²SCAN with spin–orbit coupling": 2.47}], "agreement": {"margin": 0.05, "all methods": {"on_each_member's_sign": {"agree": 3, "disagree": 0}, "on_each_pair's_order": {"agree": 3, "disagree": 0}}, "PBEsol against r²SCAN": {"on_each_member's_sign": {"agree": 3, "disagree": 0}, "on_each_pair's_order": {"agree": 3, "disagree": 0}, "mean_difference": 1.61, "mean_absolute_difference_as_percent_of_the_mean_size": 16.9, "mean_absolute_difference_in_changes_between_members_as_percent_of_their_mean_size": 18.0}, "LAK against r²SCAN": {"on_each_member's_sign": {"agree": 3, "disagree": 0}, "on_each_pair's_order": {"agree": 3, "disagree": 0}, "mean_difference": -2.48, "mean_absolute_difference_as_percent_of_the_mean_size": 20.7, "mean_absolute_difference_in_changes_between_members_as_percent_of_their_mean_size": 21.2}, "HSE06 against r²SCAN": {"on_each_member's_sign": {"agree": 3, "disagree": 0}, "on_each_pair's_order": {"agree": 3, "disagree": 0}, "mean_difference": -3.04, "mean_absolute_difference_as_percent_of_the_mean_size": 33.5, "mean_absolute_difference_in_changes_between_members_as_percent_of_their_mean_size": 32.1}, "r²SCAN with spin–orbit coupling against r²SCAN": {"on_each_member's_sign": {"agree": 3, "disagree": 0}, "on_each_pair's_order": {"agree": 3, "disagree": 0}, "mean_difference": 4.16, "mean_absolute_difference_as_percent_of_the_mean_size": 32.8, "mean_absolute_difference_in_changes_between_members_as_percent_of_their_mean_size": 34.5}}}, {"quantity": "the transverse magnetoresistance at 295 K, in 10 T and for a path of 10 nm, in %", "methods_and_checks": ["Plane-wave PAW DFT, on perfect crystals at zero pressure, some of which may really be disordered, or stable only at another pressure or temperature. The main method is r²SCAN. Every method takes the main one's 0 K lattice. The transport is semiclassical, and the scattering isn't calculated: all states are assumed to have equal paths. It's a mean over three axes at right angles, and has no lab check."], "members": [{"member": "HfVP (Pnma)", "r²SCAN": 3.6, "PBEsol": 3.4, "LAK": 3.6, "HSE06": 4.1, "r²SCAN with spin–orbit coupling": 3.8}, {"member": "HfCoP (Pnma)", "note": "In r²SCAN, LAK, HSE06 and r²SCAN with spin–orbit coupling its Fermi surface is small, so a slight shift of its bands or slight doping could change these values greatly.", "r²SCAN": 4.4, "PBEsol": 3.9, "LAK": 4.7, "HSE06": 5.7, "r²SCAN with spin–orbit coupling": 4.9}, {"member": "HfNiP (Pnma)", "note": "In HSE06 the program warned of a possible lower state, with a gap or unpaired spins, though true metals can get that warning too. None was searched for.", "r²SCAN": 2.3, "PBEsol": 2.4, "LAK": 2.2, "HSE06": 2.4, "r²SCAN with spin–orbit coupling": 2.9}], "agreement": {"margin": 0.01, "all methods": {"on_each_member's_sign": {"agree": 3, "disagree": 0}, "on_each_pair's_order": {"agree": 3, "disagree": 0}}, "PBEsol against r²SCAN": {"on_each_member's_sign": {"agree": 3, "disagree": 0}, "on_each_pair's_order": {"agree": 3, "disagree": 0}, "mean_difference": -0.2, "mean_absolute_difference_as_percent_of_the_mean_size": 7.8, "mean_absolute_difference_in_changes_between_members_as_percent_of_their_mean_size": 28.6}, "LAK against r²SCAN": {"on_each_member's_sign": {"agree": 3, "disagree": 0}, "on_each_pair's_order": {"agree": 3, "disagree": 0}, "mean_difference": 0.0667, "mean_absolute_difference_as_percent_of_the_mean_size": 3.9, "mean_absolute_difference_in_changes_between_members_as_percent_of_their_mean_size": 19.0}, "HSE06 against r²SCAN": {"on_each_member's_sign": {"agree": 3, "disagree": 0}, "on_each_pair's_order": {"agree": 3, "disagree": 0}, "mean_difference": 0.633, "mean_absolute_difference_as_percent_of_the_mean_size": 18.4, "mean_absolute_difference_in_changes_between_members_as_percent_of_their_mean_size": 57.1}, "r²SCAN with spin–orbit coupling against r²SCAN": {"on_each_member's_sign": {"agree": 3, "disagree": 0}, "on_each_pair's_order": {"agree": 3, "disagree": 0}, "mean_difference": 0.433, "mean_absolute_difference_as_percent_of_the_mean_size": 12.6, "mean_absolute_difference_in_changes_between_members_as_percent_of_their_mean_size": 19.0}}}]}